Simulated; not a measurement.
{"formula": "WSe2", "space_group": "R3m", "property": "point defect", "of": {"defect": "F on Se's site", "site": ["Se", "3a", 0, 0, 0.2491]}, "method": {"name": "DD-RSH-CAM supercell at one k-point, with the atoms held where r²SCAN+rVV10 left them after a search in PBEsol, and corrected for its size", "program": "VASP 6.6.1, with our DFT code for the band gap and the permittivities, and pydefect 0.10.1 for the correction", "known_error": "Seventeen donors' levels were 0.19 eV from measured ones on average, but the six deeper than 0.1 eV were 0.4 off and the worst 1.7."}, "notes": ["Charges from +1 to −3 were calculated, in a supercell of 48 atoms whose images lie 10.1 Å apart. There, at one mean-value k-point, away from Γ, VASP relaxed 17 defect structures with PBEsol, and then, with r²SCAN+rVV10, the best at each charge that the defect held. A relaxation stops, often at its first step in the second functional, once it is predicted to gain under 4 meV more in the first or 8 meV in the second, and that gain is counted. One that runs out of steps may have up to 50 meV left. The size correction (after Kumagai and Oba) uses a static permittivity of 6.3 to 14.6 by axis. Of two sites it is on the one that is lowest at a charge of +1, by 0.00 eV in PBEsol. Its other charges were started only there, and on another site its levels may differ.", "Only the nearest neighbours are listed, so longer bonds may be left out.", "The remaining notes are on the crystal's structure and ground state.", "The gap in r²SCAN+rVV10 is typically 20 to 30% too narrow, by our tests.", "With spin–orbit coupling a gap in r²SCAN+rVV10 is usually too narrow, so it needn't be nearer the real one than the gap without."], "caution": "Some of these results are doubtful; see the notes after them.", "structure": {"cell": {"a": 3.302, "c": 19.741}, "sites": [["W", "3a", 0, 0, 0], ["Se", "3a", 0, 0, 0.2491], ["Se", "3a", 0, 0, 0.4177]], "relaxed_in": "r²SCAN+rVV10", "starting_structure": "a calculated one from the Alexandria database"}, "values": {"host_band_gap_eV": 1.54, "stable_charges": [1, 0, -1], "transition_levels": [{"charges": "+1/0", "above_valence_band_eV": 0.82, "below_conduction_band_eV": 0.72}, {"charges": "0/-1", "above_valence_band_eV": 1.48, "below_conduction_band_eV": 0.07}]}, "ground_state": {"method": "r²SCAN+rVV10", "program": "our DFT code", "energy_above_hull_meV_per_atom": 0, "magnetic_order": "none"}, "notes_on_the_results": {"notes": ["VASP then ran DD-RSH-CAM on five of the defect's structures and on the perfect cell, with the atoms held. Those are the states that were stable in r²SCAN or might become so, and the hybrid hasn't tested any other charge. The valence-band top is the perfect cell's highest level, moved by r²SCAN's step from its k-point to the true top, and the gap of 1.5 eV is DD-RSH-CAM's by our DFT code. These values leave out spin–orbit coupling, which narrows the ground state's gap by 0.15 eV. DD-RSH-CAM's share of exact exchange falls from 100% at short range to 9% at long range, which is the inverse of the crystal's electronic permittivity, and is half way between at 0.4 Å. Where a band edge is made of d levels whose shell isn't full, DD-RSH-CAM's gap can be far too wide: by 1 to 3 eV in the monoxides from MnO to NiO (Liu et al., 2020, J. Phys.: Condens. Matter 32, 015502). In our tests it is 0.7 eV too wide in TiO₂, whose shell is empty, and in LiCoO₂, whose cobalt has no moment, it is 6.5 eV where HSE06 gives 4.2.", "As the Fermi level rises through the gap, the defect's charge goes from +1 to 0, then −1. (+1/0) lies 0.82 eV above the valence-band top and 0.72 eV below the conduction-band bottom. (0/−1) lies 1.48 eV above the valence-band top and 0.07 eV below the conduction-band bottom.", "Counting from the valence-band top, the study from r²SCAN+rVV10's energies, in HSE06's gap of 1.5 eV, has (+1/0) at 0.84 eV; (0/−1) at 1.26 eV. That puts (+1/0) 0.70 eV and (0/−1) 0.28 eV below HSE06's conduction-band bottom.", "At a charge of +1, it has 3 W at 2.23 Å, where Se had 3 W at 2.53 Å, and lies 0.5 Å off the site. At a charge of 0, with one unpaired electron and 69% of the atoms' spin on one W, it has 2 W at 2.16 Å, where Se had 3 W at 2.53 Å (of which 1 W is now 2.77 Å away), and lies 0.5 Å off the site. At a charge of −1, it has 2 W at 2.21 Å, where Se had 3 W at 2.53 Å (of which 1 W is now 3.00 Å away), and lies 0.5 Å off the site.", "The level (0/−1) lies so near the conduction-band bottom that the charge −1 may not be stable."]}, "run_times": {"this_property": ["Our DFT code, r²SCAN DFPT permittivity and Born charges with their ground state (3 atoms, 256 k-points, further k-points of its own for the field's response): 20 s on 4 vCPUs (AMD EPYC).", "Our DFT code, RPA@r²SCAN dielectric matrix at one q-point with its ground state (3 atoms, 16 k-points, 558 empty bands, 150 eV screening cutoff): 12 s on 4 vCPUs (Intel Xeon).", "Our DFT code, DD-RSH-CAM single point (3 atoms, 256 k-points): 24 s on 16 vCPUs (Intel Xeon).", "Our DFT code, DD-RSH-CAM's screened stand-in single point with band energies (3 atoms, 256 k-points, bands at 4 k-points): 30 s on 16 vCPUs (AMD EPYC).", "Our DFT code, r²SCAN single point, 2 runs (3 atoms): 5 s (196 k-points) and 8 s (722 k-points) on 4 vCPUs (AMD EPYC).", "Our DFT code, r²SCAN single point with band energies, 4 runs (3 atoms): from 5 s (196 k-points, bands at 26 k-points) to 8 s (196 k-points, bands at 112 k-points) on 4 vCPUs (AMD EPYC), summing to 24 s.", "Our DFT code, HSE06 single point with band energies (3 atoms, 256 k-points, bands at 4 k-points): 21 s on 16 vCPUs (AMD EPYC).", "Our DFT code, r²SCAN DFPT Γ-point phonons, permittivity and Born charges with their ground state (3 atoms, 256 k-points, further k-points of its own for the field's response): 15 s on 4 vCPUs (AMD EPYC).", "pydefect, finite-size charge corrections, 24 runs: 2 to 3 s each on 4 vCPUs, summing to 53 s.", "Its runs, timed or not, include those on the perfect crystal, and the semilocal search for the defect's structures."]}}